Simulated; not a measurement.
{"formula": "TmPtAl", "space_group": "Pnma", "property": "surface energy and work function", "of": {"face": "(0 0 1)", "termination": "Tm, with Pt at 0.48 Å beneath it as cut"}, "method": {"name": "r²SCAN on a slab", "program": "our DFT code", "known_error": "In our r²SCAN tests, work functions were 0.2 eV too low on average and up to 0.7 (37 faces of 16 crystals), and five elements' mean surface energies within 21% of measurement; compounds' are untested."}, "notes": ["The surface stress is rough: in our test on one face of a metal, it went from 0.8 to 1.9 N/m with the mesh and the thickness.", "The cut breaks 20.3 Tm–Al (3.03 to 3.16 Å), 13.5 Tm–Pt (3.00 Å), 6.8 Pt–Al (2.59 Å) and 6.8 Tm–Tm (3.55 Å) bonds per nm², for the two new faces together.", "The slab is bare and stoichiometric. A learned potential (PET-OMat) chose its cut and starting positions, from which r²SCAN relaxed it. A reconstruction may have been missed, and no other thickness was tried.", "The values leave out spin–orbit coupling.", "The remaining notes are on the crystal's structure and ground state.", "Tm is calculated as trivalent, with its 4f electrons held in the core, so their moment and levels are left out. Its PAW file is pslibrary's, regenerated with an added f projector that was set by agreement with VASP.", "The ground state's values with spin–orbit coupling are our DFT code's without it, plus the changes that VASP finds in r²SCAN, since our DFT code can't add it with our PAW files that hold 4f electrons in the core."], "caution": "The crystal's structure or ground state is in some doubt; see the notes after the results.", "structure": {"cell": {"a": 6.77, "b": 4.366, "c": 7.681}, "sites": [["Tm", "4c", 0.0292, 0.25, 0.1808], ["Pt", "4c", 0.2688, 0.25, 0.8817], ["Al", "4c", 0.1435, 0.25, 0.5626]], "relaxed_in": "r²SCAN", "starting_structure": "a calculated one from the Materials Project", "slab": {"atoms": 24, "thickness_A": 15.4, "surface_cell": {"a": 4.37, "b": 6.77, "gamma": 90.0}}}, "values": {"surface_energy_J_per_m2": 1.66, "work_function_eV": 3.37, "tensile_surface_stress_averaged_over_directions_N_per_m": 1.8, "outer_atoms_move_out_from_slab_middle_A": {"Tm": -0.09}}, "ground_state": {"method": "r²SCAN", "program": "our DFT code", "energy_above_hull_meV_per_atom": 0, "magnetic_order_without_4f_moments": "none"}, "notes_on_the_results": {"notes": ["The remaining notes are on the crystal's structure and ground state.", "Learned potentials relaxed some other structures of this formula and put them higher, and DFT didn't calculate them, so one may still be lower."]}, "run_times": {"this_property": ["The learned potential PET-OMat, first guess at the structure, which DFT may not use (12 atoms): 7 s on 4 vCPUs (AMD EPYC).", "The learned potential PET-OMat, screening and relaxations of candidate slabs, 3 runs (at most 112 atoms): from 40 s (1 face) to 4.8 min (13 faces) on 16 vCPUs (AMD EPYC), summing to 6.2 min.", "Our DFT code, r²SCAN relaxation in a fixed cell, 3 runs (cell with vacuum, 5 steps): from 54 s (24 atoms, 45 k-points) to 2.0 min (36 atoms, 36 k-points) on 16 vCPUs (Intel Xeon), summing to 4.1 min.", "Our DFT code, r²SCAN single point, 6 runs: from 27 s (12 atoms, 1,040 k-points) to 86 s (36 atoms, 78 k-points, cell with vacuum) on 16 vCPUs (Intel Xeon), summing to 5.1 min.", "Together these used 4.1 vCPU-hours.", "These runs were for 3 cuts of its faces together."]}}